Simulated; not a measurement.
{"formula": "TiTe3", "space_group": "Cmcm", "property": "orbital make-up of the electronic states", "method": {"name": "r²SCAN+rVV10, with Löwdin's projections of the states", "program": "our DFT code", "known_error": "In our tests on 61 crystals, our DFT code and VASP agreed within 0.05 eV on a centre and 1 point on a share nine times in ten, but another choice of orbitals often changes a share by 10 to 60% of itself, and typically moves a centre by 0.1 eV, or by 0.3 for an early metal's d and 0.7 for a metal's p."}, "notes": ["Our DFT code projects the states on free atoms' orbitals, made orthogonal by Löwdin's method, and our own script averages over energy, so counts and shares are approximate.", "A shell's centre is the mean energy of the middle 80% of its filled states, over all its element's atoms, and its marks are the means around their 10% and 90% points. Its count includes its share of the bonds, so a formally empty shell has one too.", "Energies are from the Fermi level, and states are counted down to −17 eV. A shell may have gaps between its marks, so its centre is a mean and needn't be a level. Weight in a distant band can pull a mark far out, and the centre too.", "Densities of states are of both spins, and are converged to about 5%, except beside narrow peaks and in dips. Those at the Fermi level are averaged over about 0.1 eV, so beside a steep edge they take in its tail.", "The rest of the states lies in shells that aren't named, such as most elements' outer s, or in no orbital, as between the atoms. Most metals' empty p shells aren't projected on, so their neighbours' counts and shares take in part of that weight.", "These states are calculated without spin–orbit coupling, which would split Te 5p."], "values": {"filled_shells": {"Ti 3d": {"electrons_per_atom": 2.9, "centre_eV": -1.93, "lower_mark_eV": -5.6, "upper_mark_eV": -0.5}, "Te 5s": {"electrons_per_atom": 1.9, "centre_eV": -11.29, "lower_mark_eV": -13.0, "upper_mark_eV": -7.2}, "Te 5p": {"electrons_per_atom": 4.2, "centre_eV": -2.96, "lower_mark_eV": -5.7, "upper_mark_eV": -0.9}}, "states_at_the_fermi_level_per_eV_per_atom": 0.29, "mean_states_per_eV_per_atom_in_ranges_from_the_fermi_level": {"−1.5 to 0 eV": 0.68, "−0.3 to 0 eV": 0.34, "0 to 0.3 eV": 0.29, "0 to 1.5 eV": 0.66}, "shares_at_the_fermi_level_percent": {"Te 5p": 62, "Ti 3d": 31, "Te 5s": 3, "the rest": 3}, "states_at_the_fermi_level_per_eV_per_atom_of_its_element": {"Ti 3d": 0.37, "Te 5s": 0.012, "Te 5p": 0.24}}, "structure": {"cell": {"a": 5.888, "b": 20.017, "c": 3.75}, "sites": [["Ti", "4c", 0, 0.1676, 0.25], ["Te", "4c", 0, 0.7264, 0.25], ["Te", "8g", 0.2367, 0.9125, 0.25]], "relaxed_in": "r²SCAN+rVV10", "starting_structure": "a calculated one from the Alexandria database"}, "ground_state": {"method": "r²SCAN+rVV10", "program": "our DFT code", "energy_above_hull_meV_per_atom": 45, "magnetic_order": "none"}, "notes_on_the_results": {"notes": ["Within 1.5 eV of the Fermi level the density of states, per eV and atom and averaged over about 0.1 eV, is highest (1.57) at the upper end of that range. Within 1.5 eV of the Fermi level it is lowest (0.29) at +0.25 eV."]}, "run_times": {"this_property": ["Our DFT code, r²SCAN+rVV10 single point with density of states (8 atoms, 490 k-points, 2,592-point k-mesh for the density of states): 43 s on 16 vCPUs (AMD EPYC)."]}}